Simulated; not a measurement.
{"material": "amorphous Mg₀.₇Hf₀.₃O₁.₃ on Si", "family": "amorphous insulators on silicon, germanium and other cubic channels", "design": {"channel": "Si", "host": "Mg", "guest": "Hf", "share": 0.3, "nitrogen": 0}, "what": "one periodic stack of amorphous Mg₀.₇Hf₀.₃O₁.₃ and Si(001), with two interfaces", "formula": "Hf17Mg39O89Si88", "method": "A stack is periodic, with two abrupt interfaces on Si(001), and has no native oxide, interlayer, hydrogen or fixed charge. The insulator has just enough extra anions to take the electrons of the faces' cut bonds. The insulator was melted and quenched between the faces by the learned potential PET-MAD, with every mass set to 25 u, under restraints that keep the channel whole, its back bonds free of anions, the anions apart and the film unpolarised. Then r²SCAN relaxed it for up to about eight steps at one k-point, with the channel's inner planes held, and lined up the two sides by the potentials at their atoms. The insulator's edges are medians over 6 cells of the glass alone, which PET-MAD quenched and r²SCAN relaxed. They are from PBE0 with 1/ε∞ of exact exchange, in one snapshot of PET-MAD's zero-point and 300 K vibrations. The channel's edges are HSE06's at r²SCAN's lattice, with the valence edge raised as spin–orbit coupling raises r²SCAN's. The code is our DFT code, but for the channel's lattice and spin–orbit shift and the glass's ε∞, which are VASP's.", "check_against_measurements": {"summary": "This method failed its check, against internal photoemission from one group on 12 channels and photoemission from seven groups on silicon. Between channels, a change in the insulator's conduction edge over the channel's valence edge was 0.68 eV off (root mean square), where 0.5 was allowed and predicting no change gives 0.70. A change of insulator was 0.69 eV off for electrons, against 0.64, and 0.87 for holes, against 0.92. Without silica, both were about twice as far off as predicting no change. Against internal photoemission, the conduction edges of insulators other than silica lay 0.5 eV too low on silicon, on average, and 0.5 eV too high on germanium. Barriers for holes were 0.7 eV too high on average, and Al₂O₃'s and HfO₂'s on silicon 0.9 to 2.3 eV too high. Nine of the alloy channels weren't compared, SiGe among them. The channel's gap, which the barrier for electrons subtracts, is unchecked, as are the density, the permittivity and the bonds.", "properties": {}}, "caveats": ["The potential feels no long-range field, and it sets where the ions near the interface end up, and so the interface's dipole. Melting eight pairs again in r²SCAN moved their mean barriers by up to 0.7 eV, and the standard errors leave that out.", "A stack has a gap if r²SCAN gives it over 0.3 eV at its one k-point. The others are averaged in, and the mean is unsound if they are the majority.", "By our own rule, a cell is partly crystallised if its cations' strongest Bragg peak is over half a perfect crystal's. Glassy ones have 0.15 to 0.4 of it, and some lie between.", "The hybrid's gaps of these glasses can miss those of real films by about 2 eV either way. Silica's is 9.9 eV against a measured 8.9 (Afanas'ev and Stesmans, 2000)."], "against_photoemission": "This very pair wasn't compared. In the check's MgO on Si, the insulator's conduction edge over the channel's valence edge is 0.80 eV below one group's measured value, and the barrier for holes is 0.31 eV above what follows from that group's gap of the insulator. This design may miss by another amount.", "this_stack": {"electron_barrier_ev": 1.785, "hole_barrier_ev": 3.094, "r2scan_gap_at_one_k_point_ev": 1.022}, "mean_of_all_stacks": {"electron_barrier_ev": 1.671, "hole_barrier_ev": 3.21, "percent_with_a_gap": 90.0}, "partly_crystallised": false, "strongest_bragg_peak_of_the_cations": 0.387, "mean_atom_of_the_channel_faces": {"bonds_to_insulator_anions": 2.0, "bonds_to_insulator_cations": 0.125, "bonds_along_the_face": 0.0, "share_with_under_four_bonds": 0.0}, "largest_force_left_ev_angstrom": 0.283, "quench_ps": 13.8, "structure_from_learned_potential": {"lattice_angstrom": [[10.88, 0.0, 0.0], [0.0, 10.88, 0.0], [0.0, 0.0, 30.21]], "sites_fractional": [["Si", 0.9803, 0.9923, 0.4511], ["Si", 0.2675, 0.2752, 0.4521], ["Si", 0.0184, 0.5047, 0.4524], ["Si", 0.2181, 0.7176, 0.454], ["Si", 0.5149, 0.0136, 0.4617], ["Si", 0.7125, 0.2301, 0.4489], ["Si", 0.4862, 0.4711, 0.4498], ["Si", 0.7857, 0.7773, 0.4498], ["Si", 0.1282, 0.3756, 0.4044], ["Si", 0.3726, 0.118, 0.4117], ["Si", 0.1215, 0.8715, 0.4087], ["Si", 0.375, 0.6241, 0.4095], ["Si", 0.6178, 0.3694, 0.4012], ["Si", 0.8675, 0.127, 0.4062], ["Si", 0.6247, 0.8779, 0.4106], ["Si", 0.8817, 0.6231, 0.4068], ["Si", 0.9987, 0.2498, 0.3613], ["Si", 0.2487, 0.998, 0.3634], ["Si", 0.0009, 0.7492, 0.3604], ["Si", 0.2532, 0.5022, 0.3605], ["Si", 0.4916, 0.2409, 0.3601], ["Si", 0.7458, 0.9991, 0.3612], ["Si", 0.5006, 0.751, 0.3636], ["Si", 0.7505, 0.5009, 0.3613], ["Si", 0.125, 0.125, 0.3151], ["Si", 0.375, 0.375, 0.3151], ["Si", 0.125, 0.625, 0.3151], ["Si", 0.375, 0.875, 0.3151], ["Si", 0.625, 0.125, 0.3151], ["Si", 0.875, 0.375, 0.3151], ["Si", 0.625, 0.625, 0.3151], ["Si", 0.875, 0.875, 0.3151], ["Si", 0.0, 0.0, 0.2701], ["Si", 0.25, 0.25, 0.2701], ["Si", 0.0, 0.5, 0.2701], ["Si", 0.25, 0.75, 0.2701], ["Si", 0.5, 0.0, 0.2701], ["Si", 0.75, 0.25, 0.2701], ["Si", 0.5, 0.5, 0.2701], ["Si", 0.75, 0.75, 0.2701], ["Si", 0.125, 0.375, 0.2251], ["Si", 0.375, 0.125, 0.2251], ["Si", 0.125, 0.875, 0.2251], ["Si", 0.375, 0.625, 0.2251], ["Si", 0.625, 0.375, 0.2251], ["Si", 0.875, 0.125, 0.2251], ["Si", 0.625, 0.875, 0.2251], ["Si", 0.875, 0.625, 0.2251], ["Si", 0.0, 0.25, 0.1801], ["Si", 0.25, 0.0, 0.1801], ["Si", 0.0, 0.75, 0.1801], ["Si", 0.25, 0.5, 0.1801], ["Si", 0.5, 0.25, 0.1801], ["Si", 0.75, 0.0, 0.1801], ["Si", 0.5, 0.75, 0.1801], ["Si", 0.75, 0.5, 0.1801], ["Si", 0.125, 0.125, 0.135], ["Si", 0.375, 0.375, 0.135], ["Si", 0.125, 0.625, 0.135], ["Si", 0.375, 0.875, 0.135], ["Si", 0.625, 0.125, 0.135], ["Si", 0.875, 0.375, 0.135], ["Si", 0.625, 0.625, 0.135], ["Si", 0.875, 0.875, 0.135], ["Si", 0.9985, 0.0042, 0.0918], ["Si", 0.2565, 0.2471, 0.0892], ["Si", 0.0053, 0.4973, 0.0892], ["Si", 0.251, 0.7522, 0.0889], ["Si", 0.4994, 0.003, 0.0893], ["Si", 0.7506, 0.2501, 0.0885], ["Si", 0.5021, 0.5013, 0.0894], ["Si", 0.761, 0.7414, 0.0911], ["Si", 0.1338, 0.3745, 0.0447], ["Si", 0.3888, 0.1354, 0.0403], ["Si", 0.1271, 0.8878, 0.0473], ["Si", 0.384, 0.634, 0.0435], ["Si", 0.6315, 0.38, 0.0433], ["Si", 0.8856, 0.132, 0.044], ["Si", 0.6346, 0.8738, 0.0513], ["Si", 0.8932, 0.6251, 0.042], ["Si", 0.0313, 0.2339, 0.9978], ["Si", 0.2388, 0.0245, 0.002], ["Si", 0.9934, 0.7847, 0.999], ["Si", 0.2715, 0.4928, 0.0021], ["Si", 0.492, 0.2891, 0.9929], ["Si", 0.774, 0.9811, 0.0077], ["Si", 0.5457, 0.7324, 0.0026], ["Si", 0.75, 0.5147, 0.9991], ["O", 0.3814, 0.0731, 0.8143], ["O", 0.7368, 0.7276, 0.8891], ["O", 0.1374, 0.0806, 0.7812], ["Mg", 0.2404, 0.3357, 0.7302], ["O", 0.3719, 0.7424, 0.8938], ["Hf", 0.6208, 0.3804, 0.5447], ["O", 0.2812, 0.1577, 0.7152], ["Mg", 0.3551, 0.8231, 0.6441], ["O", 0.8713, 0.0685, 0.7277], ["O", 0.9456, 0.6959, 0.5687], ["Mg", 0.9965, 0.5007, 0.717], ["O", 0.3727, 0.3791, 0.4647], ["Mg", 0.3758, 0.5826, 0.7172], ["O", 0.8815, 0.8856, 0.4731], ["O", 0.5146, 0.2804, 0.8424], ["O", 0.564, 0.4882, 0.4947], ["O", 0.5064, 0.0189, 0.892], ["Hf", 0.7181, 0.8773, 0.6397], ["O", 0.2213, 0.5453, 0.9554], ["O", 0.9085, 0.9327, 0.8273], ["O", 0.3827, 0.9998, 0.6406], ["O", 0.0591, 0.7814, 0.951], ["O", 0.7614, 0.1996, 0.8838], ["O", 0.546, 0.7953, 0.9531], ["Mg", 0.5702, 0.6334, 0.7885], ["Mg", 0.1373, 0.2305, 0.91], ["Hf", 0.3976, 0.4254, 0.8277], ["Hf", 0.1806, 0.5424, 0.6383], ["Mg", 0.1605, 0.2068, 0.8256], ["Hf", 0.5933, 0.4127, 0.7168], ["O", 0.8065, 0.2688, 0.7893], ["Mg", 0.7523, 0.1737, 0.6064], ["Mg", 0.424, 0.3899, 0.6388], ["Mg", 0.5262, 0.9609, 0.8289], ["O", 0.1924, 0.5377, 0.5702], ["Mg", 0.7229, 0.8378, 0.9384], ["O", 0.2152, 0.2495, 0.5019], ["Mg", 0.0275, 0.2789, 0.6378], ["Hf", 0.1557, 0.741, 0.7337], ["Mg", 0.4272, 0.8038, 0.5352], ["O", 0.6172, 0.1236, 0.4665], ["O", 0.7556, 0.6489, 0.7912], ["O", 0.3102, 0.796, 0.5836], ["O", 0.2473, 0.8553, 0.7837], ["O", 0.8391, 0.2695, 0.6549], ["Mg", 0.8226, 0.095, 0.8323], ["Mg", 0.0838, 0.102, 0.7175], ["O", 0.6439, 0.0463, 0.6395], ["O", 0.0843, 0.923, 0.5685], ["O", 0.0992, 0.9103, 0.7113], ["Mg", 0.5096, 0.1021, 0.6851], ["Mg", 0.8382, 0.5795, 0.9011], ["O", 0.7954, 0.4707, 0.9509], ["Hf", 0.3036, 0.724, 0.8313], ["Mg", 0.9146, 0.8872, 0.7145], ["Hf", 0.7612, 0.6939, 0.5559], ["O", 0.2793, 0.954, 0.9571], ["O", 0.6837, 0.531, 0.5785], ["O", 0.7468, 0.2997, 0.4953], ["O", 0.6055, 0.4469, 0.6512], ["Hf", 0.9157, 0.2742, 0.5327], ["O", 0.9935, 0.4975, 0.6473], ["Mg", 0.6397, 0.116, 0.9187], ["Mg", 0.7651, 0.6653, 0.7208], ["O", 0.1504, 0.6485, 0.7926], ["Hf", 0.2512, 0.3538, 0.56], ["O", 0.4958, 0.9819, 0.7347], ["O", 0.779, 0.4455, 0.8632], ["O", 0.5613, 0.7191, 0.5674], ["O", 0.9014, 0.8802, 0.6495], ["Mg", 0.3422, 0.4581, 0.9169], ["Mg", 0.145, 0.6636, 0.9111], ["Mg", 0.7964, 0.4463, 0.6314], ["O", 0.8052, 0.349, 0.5751], ["O", 0.0954, 0.1133, 0.6508], ["O", 0.6012, 0.4366, 0.7857], ["O", 0.4727, 0.9682, 0.511], ["O", 0.634, 0.2261, 0.725], ["O", 0.382, 0.5764, 0.6437], ["Mg", 0.5228, 0.8083, 0.7156], ["O", 0.1393, 0.13, 0.9828], ["Mg", 0.146, 0.0977, 0.5432], ["Hf", 0.4662, 0.101, 0.5909], ["O", 0.0718, 0.2762, 0.5704], ["Mg", 0.6908, 0.0098, 0.744], ["Mg", 0.4177, 0.8923, 0.9243], ["O", 0.5704, 0.6221, 0.7218], ["Hf", 0.5603, 0.6257, 0.624], ["O", 0.7525, 0.672, 0.6413], ["O", 0.1129, 0.6155, 0.47], ["O", 0.4519, 0.2172, 0.6416], ["Mg", 0.6263, 0.3608, 0.8881], ["Mg", 0.4049, 0.1598, 0.8715], ["Hf", 0.3123, 0.0185, 0.7595], ["O", 0.3319, 0.7616, 0.7079], ["O", 0.3806, 0.3932, 0.9819], ["O", 0.8702, 0.1161, 0.5625], ["O", 0.7111, 0.0086, 0.9603], ["O", 0.298, 0.2989, 0.887], ["O", 0.9962, 0.2806, 0.9489], ["O", 0.5519, 0.2593, 0.9447], ["O", 0.6653, 0.0507, 0.8052], ["Mg", 0.5434, 0.6832, 0.8878], ["Mg", 0.8898, 0.3205, 0.8973], ["O", 0.2627, 0.7658, 0.5027], ["Mg", 0.6234, 0.2265, 0.7952], ["O", 0.023, 0.0659, 0.4953], ["O", 0.5073, 0.7784, 0.8229], ["O", 0.3958, 0.5806, 0.7903], ["O", 0.2402, 0.3588, 0.7967], ["Hf", 0.1484, 0.7447, 0.5621], ["O", 0.6032, 0.2049, 0.5677], ["O", 0.1853, 0.549, 0.7085], ["O", 0.9603, 0.6947, 0.7153], ["O", 0.2979, 0.1598, 0.5752], ["O", 0.79, 0.454, 0.722], ["O", 0.6459, 0.6238, 0.9914], ["O", 0.2615, 0.5419, 0.8618], ["O", 0.1381, 0.0749, 0.8766], ["O", 0.7381, 0.7035, 0.4927], ["O", 0.8621, 0.863, 0.9884], ["O", 0.7608, 0.8717, 0.5743], ["Hf", 0.7956, 0.459, 0.7979], ["O", 0.0068, 0.5781, 0.8793], ["O", 0.4341, 0.3919, 0.5696], ["O", 0.9733, 0.4209, 0.4931], ["Mg", 0.2702, 0.1535, 0.6477], ["O", 0.0455, 0.3205, 0.8587], ["O", 0.9712, 0.4797, 0.7827], ["O", 0.5418, 0.7963, 0.6514], ["Hf", 0.8508, 0.2481, 0.721], ["Hf", 0.0959, 0.4891, 0.8311], ["Mg", 0.0917, 0.9473, 0.8263], ["Mg", 0.0665, 0.9423, 0.6363], ["Mg", 0.1406, 0.9265, 0.9146], ["O", 0.7234, 0.8502, 0.7145], ["O", 0.1278, 0.7255, 0.6331], ["O", 0.1593, 0.8096, 0.8662], ["O", 0.4997, 0.501, 0.8831], ["Mg", 0.9433, 0.6939, 0.6396], ["O", 0.4107, 0.4019, 0.7131], ["Mg", 0.9091, 0.9525, 0.5441], ["O", 0.0324, 0.2962, 0.7161], ["O", 0.2324, 0.3572, 0.6322], ["Mg", 0.8165, 0.782, 0.8318]]}, "structure_after_r2scan": {"lattice_angstrom": [[10.88, 0.0, 0.0], [0.0, 10.88, 0.0], [0.0, 0.0, 30.21]], "sites_fractional": [["Si", 0.9732, 0.0005, 0.4541], ["Si", 0.2615, 0.2809, 0.4468], ["Si", 0.0092, 0.501, 0.451], ["Si", 0.2094, 0.7146, 0.453], ["Si", 0.5001, 0.0116, 0.4607], ["Si", 0.7023, 0.2243, 0.4456], ["Si", 0.4895, 0.4698, 0.4472], ["Si", 0.7799, 0.7815, 0.4499], ["Si", 0.1208, 0.3791, 0.4014], ["Si", 0.3618, 0.1152, 0.4108], ["Si", 0.1143, 0.8742, 0.4106], ["Si", 0.372, 0.6246, 0.4099], ["Si", 0.6193, 0.3712, 0.3985], ["Si", 0.8629, 0.1251, 0.4056], ["Si", 0.619, 0.8782, 0.4107], ["Si", 0.876, 0.626, 0.4073], ["Si", 0.9951, 0.2472, 0.3603], ["Si", 0.2435, 0.9936, 0.3626], ["Si", 0.9991, 0.7491, 0.3608], ["Si", 0.2523, 0.503, 0.3596], ["Si", 0.489, 0.2393, 0.3598], ["Si", 0.7427, 0.997, 0.3607], ["Si", 0.4985, 0.7497, 0.3632], ["Si", 0.752, 0.502, 0.36], ["Si", 0.125, 0.125, 0.3151], ["Si", 0.375, 0.375, 0.3151], ["Si", 0.125, 0.625, 0.3151], ["Si", 0.375, 0.875, 0.3151], ["Si", 0.625, 0.125, 0.3151], ["Si", 0.875, 0.375, 0.3151], ["Si", 0.625, 0.625, 0.3151], ["Si", 0.875, 0.875, 0.3151], ["Si", 0.0, 0.0, 0.2701], ["Si", 0.25, 0.25, 0.2701], ["Si", 0.0, 0.5, 0.2701], ["Si", 0.25, 0.75, 0.2701], ["Si", 0.5, 0.0, 0.2701], ["Si", 0.75, 0.25, 0.2701], ["Si", 0.5, 0.5, 0.2701], ["Si", 0.75, 0.75, 0.2701], ["Si", 0.125, 0.375, 0.2251], ["Si", 0.375, 0.125, 0.2251], ["Si", 0.125, 0.875, 0.2251], ["Si", 0.375, 0.625, 0.2251], ["Si", 0.625, 0.375, 0.2251], ["Si", 0.875, 0.125, 0.2251], ["Si", 0.625, 0.875, 0.2251], ["Si", 0.875, 0.625, 0.2251], ["Si", 0.0, 0.25, 0.1801], ["Si", 0.25, 0.0, 0.1801], ["Si", 0.0, 0.75, 0.1801], ["Si", 0.25, 0.5, 0.1801], ["Si", 0.5, 0.25, 0.1801], ["Si", 0.75, 0.0, 0.1801], ["Si", 0.5, 0.75, 0.1801], ["Si", 0.75, 0.5, 0.1801], ["Si", 0.125, 0.125, 0.135], ["Si", 0.375, 0.375, 0.135], ["Si", 0.125, 0.625, 0.135], ["Si", 0.375, 0.875, 0.135], ["Si", 0.625, 0.125, 0.135], ["Si", 0.875, 0.375, 0.135], ["Si", 0.625, 0.625, 0.135], ["Si", 0.875, 0.875, 0.135], ["Si", 0.9987, 0.0028, 0.0909], ["Si", 0.2551, 0.2466, 0.0883], ["Si", 0.0053, 0.4963, 0.0889], ["Si", 0.2507, 0.7518, 0.0886], ["Si", 0.4988, 0.0027, 0.089], ["Si", 0.7503, 0.2493, 0.0879], ["Si", 0.5022, 0.4998, 0.0892], ["Si", 0.7597, 0.742, 0.0908], ["Si", 0.1293, 0.3712, 0.0431], ["Si", 0.3853, 0.1312, 0.0388], ["Si", 0.1251, 0.8841, 0.0456], ["Si", 0.3804, 0.6292, 0.0431], ["Si", 0.6288, 0.3776, 0.0423], ["Si", 0.8811, 0.127, 0.0424], ["Si", 0.6311, 0.8718, 0.0504], ["Si", 0.8906, 0.6235, 0.042], ["Si", 0.0267, 0.2282, 0.9961], ["Si", 0.235, 0.02, 0.9994], ["Si", 0.9892, 0.7803, 0.998], ["Si", 0.2682, 0.4886, 0.0006], ["Si", 0.4882, 0.2851, 0.9921], ["Si", 0.769, 0.9756, 0.005], ["Si", 0.5412, 0.7276, 0.0026], ["Si", 0.7477, 0.5137, 0.9989], ["O", 0.3666, 0.059, 0.8082], ["O", 0.7203, 0.7161, 0.8868], ["O", 0.1176, 0.0645, 0.7768], ["Mg", 0.2223, 0.3176, 0.7271], ["O", 0.3767, 0.7363, 0.8868], ["Hf", 0.6089, 0.3605, 0.5435], ["O", 0.2546, 0.1375, 0.7088], ["Mg", 0.3495, 0.8097, 0.642], ["O", 0.8644, 0.0548, 0.7234], ["O", 0.9185, 0.6831, 0.5663], ["Mg", 0.9789, 0.4857, 0.7151], ["O", 0.3813, 0.3686, 0.4536], ["Mg", 0.3595, 0.5622, 0.7155], ["O", 0.8756, 0.8884, 0.4749], ["O", 0.4975, 0.2621, 0.8394], ["O", 0.5587, 0.4769, 0.4945], ["O", 0.4932, 0.0081, 0.8872], ["Hf", 0.702, 0.8586, 0.6418], ["O", 0.2171, 0.5414, 0.9538], ["O", 0.8962, 0.9175, 0.8247], ["O", 0.3853, 0.9808, 0.626], ["O", 0.0513, 0.7721, 0.9492], ["O", 0.7456, 0.1847, 0.8799], ["O", 0.533, 0.7872, 0.9526], ["Mg", 0.5545, 0.6122, 0.7858], ["Mg", 0.1281, 0.2229, 0.9065], ["Hf", 0.3786, 0.406, 0.8267], ["Hf", 0.1655, 0.5278, 0.6373], ["Mg", 0.13, 0.1924, 0.8203], ["Hf", 0.5782, 0.3949, 0.7148], ["O", 0.7954, 0.2527, 0.7876], ["Mg", 0.7432, 0.1537, 0.6062], ["Mg", 0.4074, 0.3709, 0.6369], ["Mg", 0.5108, 0.9495, 0.8231], ["O", 0.1745, 0.5274, 0.569], ["Mg", 0.7129, 0.8222, 0.9385], ["O", 0.2049, 0.2805, 0.4963], ["Mg", 0.011, 0.2732, 0.6371], ["Hf", 0.139, 0.7232, 0.731], ["Mg", 0.4103, 0.7966, 0.5365], ["O", 0.6015, 0.1228, 0.463], ["O", 0.7396, 0.632, 0.7895], ["O", 0.2901, 0.7748, 0.5838], ["O", 0.2249, 0.8417, 0.7802], ["O", 0.826, 0.2585, 0.653], ["Mg", 0.8068, 0.0802, 0.8273], ["Mg", 0.0639, 0.0853, 0.7126], ["O", 0.6572, 0.0323, 0.6498], ["O", 0.0592, 0.8985, 0.5683], ["O", 0.0858, 0.8949, 0.706], ["Mg", 0.4919, 0.0737, 0.6737], ["Mg", 0.8259, 0.568, 0.8986], ["O", 0.794, 0.4681, 0.951], ["Hf", 0.2963, 0.7115, 0.8269], ["Mg", 0.8991, 0.8702, 0.7133], ["Hf", 0.7352, 0.6779, 0.554], ["O", 0.272, 0.9498, 0.9538], ["O", 0.6668, 0.5128, 0.5773], ["O", 0.7358, 0.2871, 0.4932], ["O", 0.5881, 0.4245, 0.6489], ["Hf", 0.9055, 0.259, 0.5278], ["O", 0.9769, 0.4813, 0.6454], ["Mg", 0.6246, 0.1033, 0.9163], ["Mg", 0.7496, 0.6469, 0.7191], ["O", 0.1373, 0.6323, 0.7901], ["Hf", 0.2291, 0.343, 0.5569], ["O", 0.4699, 0.9689, 0.7263], ["O", 0.7644, 0.4322, 0.862], ["O", 0.5392, 0.6999, 0.5677], ["O", 0.8854, 0.857, 0.648], ["Mg", 0.333, 0.4494, 0.9153], ["Mg", 0.1305, 0.6516, 0.9083], ["Mg", 0.7818, 0.4293, 0.6284], ["O", 0.7894, 0.3281, 0.5718], ["O", 0.0795, 0.0925, 0.6393], ["O", 0.5895, 0.4187, 0.7839], ["O", 0.4569, 0.972, 0.5116], ["O", 0.627, 0.2122, 0.7229], ["O", 0.3664, 0.5561, 0.6423], ["Mg", 0.5054, 0.7893, 0.7181], ["O", 0.1364, 0.1271, 0.9809], ["Mg", 0.0796, 0.084, 0.5658], ["Hf", 0.4329, 0.0974, 0.578], ["O", 0.0496, 0.2775, 0.5695], ["Mg", 0.6721, 0.0053, 0.7349], ["Mg", 0.4089, 0.8823, 0.9213], ["O", 0.554, 0.6009, 0.7189], ["Hf", 0.5449, 0.606, 0.625], ["O", 0.7357, 0.6485, 0.6428], ["O", 0.105, 0.6112, 0.4692], ["O", 0.4307, 0.199, 0.6355], ["Mg", 0.6113, 0.3426, 0.8844], ["Mg", 0.3808, 0.1417, 0.8664], ["Hf", 0.2927, 0.0027, 0.7545], ["O", 0.315, 0.7433, 0.7053], ["O", 0.3779, 0.3901, 0.9801], ["O", 0.8753, 0.0966, 0.5645], ["O", 0.703, 0.9972, 0.9574], ["O", 0.2895, 0.2926, 0.885], ["O", 0.9872, 0.2705, 0.9469], ["O", 0.5466, 0.251, 0.9441], ["O", 0.6518, 0.0344, 0.7982], ["Mg", 0.5377, 0.6613, 0.8894], ["Mg", 0.8758, 0.3052, 0.8954], ["O", 0.2523, 0.7605, 0.5022], ["Mg", 0.6094, 0.2112, 0.7922], ["O", 0.0098, 0.0889, 0.4953], ["O", 0.4828, 0.7734, 0.8071], ["O", 0.3802, 0.5588, 0.7878], ["O", 0.2217, 0.3418, 0.7944], ["Hf", 0.1328, 0.7254, 0.5599], ["O", 0.5937, 0.1808, 0.5659], ["O", 0.1685, 0.5321, 0.7069], ["O", 0.946, 0.6786, 0.7141], ["O", 0.26, 0.1509, 0.5704], ["O", 0.7763, 0.4398, 0.7205], ["O", 0.6477, 0.6263, 0.9887], ["O", 0.2482, 0.5319, 0.8603], ["O", 0.1334, 0.0658, 0.8729], ["O", 0.7227, 0.7075, 0.4911], ["O", 0.8583, 0.858, 0.9863], ["O", 0.7291, 0.8547, 0.5751], ["Hf", 0.7817, 0.4429, 0.7965], ["O", 0.9929, 0.5693, 0.8759], ["O", 0.4174, 0.3635, 0.5656], ["O", 0.9595, 0.4122, 0.4898], ["Mg", 0.2517, 0.1494, 0.6429], ["O", 0.03, 0.3086, 0.8568], ["O", 0.9577, 0.4621, 0.7807], ["O", 0.5274, 0.7774, 0.6525], ["Hf", 0.8356, 0.2339, 0.7187], ["Hf", 0.0828, 0.478, 0.8287], ["Mg", 0.0805, 0.9295, 0.823], ["Mg", 0.0542, 0.9094, 0.6373], ["Mg", 0.1325, 0.9172, 0.912], ["O", 0.709, 0.8324, 0.715], ["O", 0.1063, 0.7075, 0.6315], ["O", 0.154, 0.797, 0.8645], ["O", 0.4891, 0.4859, 0.8803], ["Mg", 0.9237, 0.6726, 0.6372], ["O", 0.3952, 0.3811, 0.7111], ["Mg", 0.8829, 0.9211, 0.5495], ["O", 0.02, 0.2789, 0.7115], ["O", 0.2138, 0.3418, 0.6328], ["Mg", 0.7989, 0.7697, 0.8284]]}, "definitions": "The barrier for holes is the channel's valence edge less the insulator's, and that for electrons is the insulator's conduction edge less the channel's. By our own rule, the glass's valence edge passes over one filled level for every 20 anions, which in oxides usually puts it 0.2 to 0.7 eV under the highest, and with nitrogen can put it further. Its conduction edge passes over up to as many empty levels that are spread over fewer than ten atoms.", "run_times": ["r²SCAN and HSE06 on the channel's crystal in our DFT code (8 atoms): 26 s on 16 vCPUs (Intel Xeon).", "melt, quench and vibrations of the glass with PET-MAD, 6 runs (115 atoms): 2,476 to 5,601 s each on 4 vCPUs (AMD EPYC).", "r²SCAN relaxation of the glass in our DFT code, 6 runs (115 atoms): 113 to 581 s each on 16 vCPUs (AMD EPYC, Intel Xeon).", "levels of the glass in our DFT code, once with HSE06 and twice with dielectric-dependent PBE0, 6 runs (115 atoms): 352 to 670 s each on 16 vCPUs (AMD EPYC, Intel Xeon).", "melt and quench of the insulator on the channel with PET-MAD, 10 runs (233 atoms): 897 to 1,316 s each on 16 vCPUs (AMD EPYC, Intel Xeon).", "r²SCAN relaxation of the stack in our DFT code, 10 runs (233 atoms): 163 to 387 s each on 16 vCPUs (AMD EPYC, Intel Xeon)."]}